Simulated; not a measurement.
{"formula": "CaBi6V4O20", "space_group": "P-1", "property": "spin–orbit splittings at the band edges", "method": {"name": "r²SCAN with spin–orbit coupling", "program": "dft", "known_error": "In our tests on 11 semiconductors with no atom heavier than tellurium, r²SCAN's split-off energies were typically 5% under the measured ones (in Carrier and Wei, arXiv:cond-mat/0403409), while its gaps are usually too narrow, and its spin splittings have had only one test against measurement (Sakano et al., arXiv:1205.3005)."}, "notes": ["The bands, and so the gap, were made self-consistent with spin–orbit coupling, with no atom moved.", "The crystal has an inversion, which with time reversal keeps every level twofold, so no band's spins are split.", "Coordinates of k are in the reciprocal axes of the conventional cell.", "The remaining notes are on the crystal's structure and ground state.", "With spin–orbit coupling a gap in r²SCAN is usually too narrow, so it needn't be nearer the real one than the gap without."], "caution": "The crystal's structure or ground state is in some doubt; see the notes after the results.", "values": {"r²SCAN_gap_without_the_coupling_eV": 3.1, "r²SCAN_gap_with_the_coupling_eV": 2.94, "valence_top_at": "zone-boundary point k = (0, 0.5, 0)", "conduction_bottom_at": "near k = (0.08, 0.17, −0.58)", "valence_spin_splitting_meV": 0, "valence_spin_splitting_coefficient_α_eV_Å": 0, "conduction_spin_splitting_meV": 0, "conduction_spin_splitting_coefficient_α_eV_Å": 0}, "structure": {"cell": {"a": 7.069, "b": 7.882, "c": 9.441, "alpha": 106.35, "beta": 94.35, "gamma": 112.91}, "sites": [["Ca", "1a", 0, 0, 0], ["Bi", "2i", 0.1975, 0.7113, 0.6714], ["Bi", "2i", 0.3491, 0.1334, 0.5214], ["Bi", "2i", 0.4205, 0.7896, 0.0699], ["V", "2i", 0.0553, 0.2704, 0.7635], ["V", "2i", 0.3363, 0.3845, 0.2543], ["O", "2i", 0.0611, 0.8052, 0.4214], ["O", "2i", 0.0961, 0.2243, 0.2652], ["O", "2i", 0.1181, 0.8355, 0.1341], ["O", "2i", 0.1653, 0.5232, 0.8351], ["O", "2i", 0.2462, 0.1882, 0.7595], ["O", "2i", 0.3366, 0.9094, 0.8939], ["O", "2i", 0.3449, 0.2925, 0.0697], ["O", "2i", 0.3565, 0.6188, 0.3082], ["O", "2i", 0.4488, 0.9651, 0.6286], ["O", "2i", 0.4675, 0.6226, 0.6332]], "relaxed_in": "r²SCAN", "starting_structure": "a calculated one from the Materials Cloud three-dimensional crystals database, as copied in the data set Massive Atomic Diversity"}, "ground_state": {"method": "r²SCAN", "program": "dft", "energy_above_hull_meV_per_atom": 0, "magnetic_order": "none"}, "notes_on_the_results": {"notes": ["Without the coupling, neither edge is a threefold level that lies clear of the other bands, so no split-off energy is given.", "The remaining notes are on the crystal's structure and ground state.", "The ground state's band edges weren't searched for again with spin–orbit coupling, so its gap with that may be too wide.", "Without spin–orbit coupling, a wide gap in r²SCAN of an oxide of Bi is typically within about 10% of the measured edge of absorption."]}, "run_times": {"this_property": ["r²SCAN+SOC single point with band energies (31 atoms, 24 k-points, with a search for the band edges over many further k-points): 46 s on 16 vCPUs (AMD EPYC)."]}}